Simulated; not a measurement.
{"formula": "AcIn(PO4)2", "space_group": "P-3", "property": "orbital make-up of the electronic states", "method": {"name": "r²SCAN, with Löwdin's projections of the states", "program": "our DFT code", "known_error": "In our tests on 61 crystals, our DFT code and VASP agreed within 0.05 eV on a centre and 1 point on a share nine times in ten, but another choice of orbitals often changes a share by 10 to 60% of itself, and typically moves a centre by 0.1 eV, or by 0.3 for an early metal's d and 0.7 for a metal's p."}, "notes": ["Our DFT code projects the states on free atoms' orbitals, made orthogonal by Löwdin's method, and our own script averages over energy, so counts and shares are approximate.", "A shell's centre is the mean energy of the middle 80% of its filled states, over all its element's atoms, and its marks are the means around their 10% and 90% points. Its count includes its share of the bonds, so a formally empty shell has one too.", "What a shell has below the lowest energy that is counted, as in the 2s bands of N, O and F, is left out, so its count can be short.", "Energies are from the valence-band top, and states are counted down to −12 eV, or −17 for In 5s. A shell may have gaps between its marks, so its centre is a mean and needn't be a level. Weight in a distant band can pull a mark far out, and the centre too.", "The shares of the highest filled and the lowest empty state are means over any states that are degenerate with them. Those within 0.3 eV can differ, since a flatter band nearby can outweigh that state.", "The d shell of Ac is wide enough to take in part of the neighbours' states, so its weight in the filled states can be too high.", "The f shell of Ac is empty in the free atom, so its count is mixed in from other states, and its weight in the filled states depends much on the projection.", "These states are calculated without spin–orbit coupling, which would split In 5p.", "The remaining notes are on the crystal's structure and ground state.", "The gap in r²SCAN is typically 20 to 30% too narrow, by our tests."], "caution": "Some of these results are doubtful; see the notes after them.", "values": {"filled_shells": {"In 5s": {"electrons_per_atom": 0.5, "centre_eV": -6.28, "lower_mark_eV": -8.3, "upper_mark_eV": -2.1}, "In 5p": {"electrons_per_atom": 0.7, "centre_eV": -4.66, "lower_mark_eV": -7.4, "upper_mark_eV": -1.6}, "Ac 6d": {"electrons_per_atom": 1.0, "centre_eV": -2.68, "lower_mark_eV": -5.4, "upper_mark_eV": -0.6}, "Ac 5f": {"electrons_per_atom": 0.4, "centre_eV": -2.29, "lower_mark_eV": -5.7, "upper_mark_eV": -0.4}, "P 3p": {"electrons_per_atom": 1.0, "centre_eV": -4.67, "lower_mark_eV": -6.0, "upper_mark_eV": -2.8}, "O 2p": {"electrons_per_atom": 4.9, "centre_eV": -2.38, "lower_mark_eV": -5.8, "upper_mark_eV": -0.4}}, "shares_within_0.3_eV_of_the_valence_band_top_percent": {"O 2p": 95, "Ac 6d": 1, "Ac 5f": 1, "the rest": 2}, "shares_within_0.3_eV_of_the_conduction_band_bottom_percent": {"In 5s": 41, "O 2p": 9, "In 5p": 1, "the rest": 48}, "shares_of_the_highest_filled_state_percent": {"O 2p": 96, "Ac 5f": 2, "the rest": 2}, "shares_of_the_lowest_empty_state_percent": {"In 5s": 39, "O 2p": 7, "the rest": 54}}, "structure": {"cell": {"a": 5.003, "c": 7.397}, "sites": [["In", "1a", 0, 0, 0], ["Ac", "1b", 0, 0, 0.5], ["P", "2d", "1/3", "2/3", 0.2558], ["O", "2d", "1/3", "2/3", 0.4636], ["O", "6g", 0.0784, 0.3466, 0.1938]], "relaxed_in": "r²SCAN", "starting_structure": "a calculated one from the Alexandria database"}, "ground_state": {"method": "r²SCAN", "program": "our DFT code", "energy_above_hull_meV_per_atom": 30, "magnetic_order": "none"}, "notes_on_the_results": {"notes": ["The rest of the states lies in shells that aren't named, such as most elements' outer s, or in no orbital, as between the atoms. At the conduction-band bottom it is so large that the named shells are a poor description. Most metals' empty p shells aren't projected on, so their neighbours' counts and shares take in part of that weight."]}, "run_times": {"this_property": ["Our DFT code, r²SCAN single point with density of states (12 atoms, 144 k-points, 1,352-point k-mesh for the density of states): 51 s on 16 vCPUs (Intel Xeon)."]}}